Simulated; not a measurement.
{"formula": "Mg4MnAu5", "space_group": "P4/mmm", "property": "magnetic ground state among collinear orders", "method": {"name": "r²SCAN", "program": "dft", "known_error": "On metals of V to Ni other than oxides and halides in our tests, it told rightly whether a magnet has a net moment or is an antiferromagnet in 82 of 96, made strong magnets' net moments 14% too large on average, and gave moments to 13 of 22 that have no magnetic order. Its competing phases and elements may have used any of our builds. Put on one zero, their energies agreed within 0.13 meV per atom in nine of ten, but about one magnetic run in fifty ended in another state."}, "notes": ["The moments are spins alone, and a site's is that within a sphere whose radius is about 0.4 of its atom's shortest bond.", "A label such as Au2 counts that element's sites, in the structure's order.", "The values with spin–orbit coupling rest on a further run, with no atom moved and the spins started along c. All the others leave it out.", "Plain r²SCAN's moments in the antiferromagnetic metals that we tested were about right where the measured ones are large, but 1 to 2 μB too high where those are about 2 μB or less. Plain r²SCAN also gives moments, small or large, to many metals that have no magnetic order."], "caution": "Some of these results are doubtful; see the notes after them.", "structure": {"cell": {"a": 3.255, "c": 16.331}, "sites": [["Mg", "2g", 0, 0, 0.1967], ["Mg", "2g", 0, 0, 0.3995], ["Mn", "1a", 0, 0, 0], ["Au", "1d", 0.5, 0.5, 0.5], ["Au", "2h", 0.5, 0.5, 0.0958], ["Au", "2h", 0.5, 0.5, 0.2984]], "relaxed_in": "r²SCAN", "starting_structure": "a calculated one from the Alexandria database"}, "values": {"magnetic_order": "antiferromagnetic", "kind_of_order_is_decided_in_this_method": true, "net_moment_μB_per_formula_unit": 0.0, "site_moments_μB": {"Mn": [4.23, -4.23], "Au2": [0.05, -0.05]}, "with_spin_orbit": {"sizes_of_spin_moments_μB": {"Mn": 4.22}}, "without_it_on_the_same_k_points": {"sizes_of_spin_moments_μB": {"Mn": 4.22}}, "list_of_orders": [{"order": "the ground state's order (spins opposed in none of the Mn–Mn pairs at 3.26 Å, none at 4.60 Å and all at 16.33 Å)", "energy_meV_per_magnetic_atom": -3.6}, {"order": "spins opposed in none of the Mn–Mn pairs at 3.26 Å, none at 4.60 Å and half at 16.33 Å", "energy_meV_per_magnetic_atom": -1.5}, {"order": "parallel spins", "energy_meV_per_magnetic_atom": 0}, {"order": "spins opposed in 1/4 of the Mn–Mn pairs at 3.26 Å, half at 4.60 Å and none at 16.33 Å", "energy_meV_per_magnetic_atom": 25}, {"order": "spins opposed in all of the Mn–Mn pairs at 3.26 Å, none at 4.60 Å and none at 16.33 Å", "energy_meV_per_magnetic_atom": 39}]}, "ground_state": {"method": "r²SCAN", "program": "dft", "energy_above_hull_meV_per_atom": 8}, "notes_on_the_results": {"notes": ["By their coarse meshes of k-points, the list's energies can be several meV off.", "Spins are parallel out to 16.28 Å, and opposed in all of the Mn–Mn pairs at 16.33 Å and in none at 16.60 Å. The spins form alternating (001) layers, 16.3 Å apart.", "This is the lowest state found from nine collinear starts. The list's distances and energies, per Mn, are from rougher runs with fewer k-points, on the structure relaxed from parallel spins. With the full k-points, and relaxed only where that promised a gain, this state lies 9.1 meV per Mn below parallel spins. Relaxing this order promised next to no gain, so its structure is the one to which the parallel start relaxed. The list leaves out further states, from +26 up."]}}